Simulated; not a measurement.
{"formula": "TaIrZn", "space_group": "P-62m", "property": "relaxed structure and formation energy", "method": {"name": "r²SCAN", "program": "dft", "known_error": "On alloys and other crystals with few anions or none in our tests, it missed measured formation enthalpies by 0.05 eV per atom and volumes by 1.5% on average. Its competing phases and elements may have used any of our builds. Put on one zero, their energies agreed within 0.13 meV per atom in nine of ten, but about one magnetic run in fifty ended in another state."}, "notes": ["A learned potential took the relaxation's first steps, and DFT finished it. No distortion of lower symmetry was looked for, except any that an order of spins or orbitals brings, so the crystal may be unstable against one.", "The values with spin–orbit coupling rest on a further run, with no atom moved. All the others leave it out.", "The hull is built from a list of measured and predicted phases of these elements, in the same method. Most of those were relaxed by a learned potential and then loosely by DFT, which in a few left the potential's cell as it was.", "In our tests the cohesive energies of 22 transition metals missed by 0.4 eV per atom on average, and a compound carries its elements' errors in proportion.", "The states at the Fermi level are averaged over about 0.1 eV.", "A label such as Ir1 counts that element's sites, in the structure's order.", "The formation energy is relative to bcc Ta, fcc Ir and hcp Zn."], "structure": {"cell": {"a": 7.37, "c": 2.908}, "sites": [["Ta", "3f", 0.3678, 0, 0], ["Ir", "1a", 0, 0, 0], ["Ir", "2d", "1/3", "2/3", 0.5], ["Zn", "3g", 0.7067, 0, 0.5]], "relaxed_in": "r²SCAN", "before_relaxation": {"source": "a calculated one from the Alexandria database", "space_group": "P-62m", "cell": {"a": 7.461, "c": 2.901}, "sites": [["Ta", "3f", 0.3666, 0, 0], ["Ir", "1a", 0, 0, 0], ["Ir", "2d", "1/3", "2/3", 0.5], ["Zn", "3g", 0.705, 0, 0.5]]}}, "values": {"formation_energy_eV_per_atom": -0.472, "energy_above_hull_meV_per_atom": 35, "cohesive_energy_eV_per_atom": 5.99, "band_gap_eV": 0.0, "states_at_fermi_level_per_eV_per_atom": 0.72, "unenhanced_sommerfeld_coefficient_mJ_per_K2_per_mol_of_atoms": 1.69, "density_g_per_cm3": 15.97, "volume_Å3_per_atom": 15.2, "magnetic_order": "none", "formation_energy_with_spin_orbit_eV_per_atom": -0.48, "band_gap_with_spin_orbit_eV": 0.0, "states_at_fermi_level_with_spin_orbit_per_eV_per_atom": 0.65, "dimensions_of_bonding": 3, "is_polar": false, "nearest_neighbours_Å": {"Ir–Zn": 2.6, "Ta–Ir": 2.71}, "neighbours": {"Ta": "5 Ir (1 at 2.71 and 4 at 2.76 Å), 6 Zn (4 at 2.88 and 2 at 2.89 Å) and 2 Ta at 2.91 Å", "Ir1": "6 Zn at 2.60 Å, 3 Ta at 2.71 Å and 2 Ir at 2.91 Å", "Ir2": "3 Zn at 2.62 Å, 6 Ta at 2.76 Å and 2 Ir at 2.91 Å", "Zn": "4 Ir (2 at 2.60 and 2 at 2.62 Å), 6 Ta (4 at 2.88 and 2 at 2.89 Å) and 2 Zn at 2.91 Å [anticuboctahedron]"}, "lowest_mixture_of_other_formulas": [{"formula": "TaIr2Zn", "space_group": "I4/mmm", "share_of_atoms": 0.435, "formation_energy_eV_per_atom": -0.64, "structure_is_from": "Alexandria"}, {"formula": "Ta3Ir", "space_group": "Pm-3n", "share_of_atoms": 0.299, "formation_energy_eV_per_atom": -0.542, "structure_is_by_analogy": true}, {"formula": "Ir2Zn11", "space_group": "I-43m", "share_of_atoms": 0.265, "formation_energy_eV_per_atom": -0.225, "structure_is_from": "the Materials Project"}], "energy_above_that_mixture_meV_per_atom": 28}, "notes_on_the_results": {"notes": ["The crystal lies 35 meV per atom above another structure of this formula, one from Alexandria in space group Cmcm. That structure has a formation energy of −0.508 eV per atom and 15.7 Å³ per atom, and is listed with 6 atoms in its primitive cell. On its own mesh of k-points, that structure's gap is zero in r²SCAN.", "No lower state came from starting with parallel or opposed spins."]}, "run_times": {"relaxation_and_ground_state": ["The learned potential PET-MAD, first guess at the structure, which DFT may not use (9 atoms): 17 s on 4 vCPUs (AMD EPYC).", "r²SCAN single point, 9 runs: from 14 s (9 atoms, 300 k-points, light settings) to 70 s (18 atoms, 150 k-points, spin-polarised, light settings) on 4 vCPUs (Intel Xeon), summing to 4.7 min.", "r²SCAN single point, 3 runs (18 atoms, 216 k-points, spin-polarised, light settings): 33 to 38 s each on 16 vCPUs (Intel Xeon), summing to 1.8 min.", "r²SCAN relaxation (9 atoms, 325 k-points, 5 steps): 32 s on 4 vCPUs (Intel Xeon).", "r²SCAN relaxation (9 atoms, 833 k-points, 4 steps): 11 s on 16 vCPUs (Intel Xeon).", "r²SCAN single point with band energies (9 atoms, 378 k-points, bands at 164 k-points): 12 s on 16 vCPUs (Intel Xeon).", "r²SCAN single point with density of states (9 atoms, 160 k-points, 1,280-point k-mesh for the density of states): 34 s on 4 vCPUs (Intel Xeon).", "r²SCAN+SOC single point with density of states (9 atoms, 160 k-points, 1,280-point k-mesh for the density of states): 31 s on 16 vCPUs (Intel Xeon).", "Together these used 67 vCPU-minutes."]}}